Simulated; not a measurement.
{"material": "amorphous Hf₅₆La₄₄ oxynitride with 24% N", "nominal_atomic_percent": {"Hf": 21.63, "La": 16.99, "N": 14.73, "O": 46.65}, "how_its_cells_were_made": "The learned potential PET-MAD-S 1.6 cooled 6 melts of about 101 atoms (starting temperature 4400 to 4500 K) at 97 to 99 K/ps, with its pressure corrected to DFT's, to 45% of their starting temperature, and then to 300 K in a few ps. VASP, in r²SCAN+rVV10 without spin, then relaxed each glass's atoms and volume at 0 K. Springs kept the hot anions from pairing. So fast a quench leaves more disorder than a real glass has, and the composition may really crystallise or unmix.", "cell": "Number 2 of 6. One cell's values scatter about the glass's.", "atoms_in_the_cell": {"Hf": 22, "La": 17, "N": 15, "O": 47}, "structure": {"method": "A learned potential's quench, last relaxed in r²SCAN+rVV10 by our DFT code.", "cubic_cell_side_angstrom": 11.356, "positions_angstrom": {"Hf": [[3.42, 5.37, 5.29], [6.34, 1.67, 8.69], [9.48, 2.85, 3.45], [3.8, 2.57, 7.2], [3.07, 8.93, 7.92], [5.23, 1.78, 1.63], [0.63, 2.62, 9.28], [2.45, 3.87, 0.57], [9.33, 0.4, 8.61], [4.75, 0.18, 5.24], [5.81, 4.82, 10.81], [6.85, 9.05, 2.06], [3.65, 7.56, 10.81], [2.9, 5.7, 8.36], [1.46, 9.72, 4.8], [0.34, 5.77, 5.05], [3.07, 0.6, 10.38], [8.55, 11.25, 4.66], [4.6, 8.43, 5.09], [0.42, 5.85, 10.18], [5.68, 10.01, 10.41], [1.21, 0.49, 7.08]], "La": [[8.19, 6.58, 4.91], [1.8, 2.55, 4.31], [0.26, 1.18, 1.13], [8.78, 3.55, 10.43], [8.42, 7.91, 9.99], [3.35, 9.96, 2.0], [6.96, 9.71, 7.17], [6.37, 3.25, 4.95], [0.66, 9.52, 10.47], [1.64, 6.84, 2.4], [10.21, 9.0, 2.61], [9.58, 3.69, 6.88], [5.33, 6.23, 2.48], [6.23, 6.24, 7.81], [8.43, 0.37, 0.75], [10.48, 8.6, 6.88], [9.11, 5.62, 1.6]], "N": [[1.9, 7.32, 9.24], [3.62, 9.75, 9.77], [1.94, 4.97, 3.96], [10.7, 4.33, 9.27], [1.12, 9.34, 2.87], [1.84, 2.25, 10.88], [7.88, 7.45, 2.45], [3.42, 10.06, 4.44], [5.63, 1.68, 6.73], [6.61, 10.78, 4.97], [1.43, 9.77, 7.13], [7.49, 5.62, 9.93], [7.16, 11.27, 9.3], [4.53, 6.02, 9.65], [4.86, 0.23, 0.38]], "O": [[8.14, 10.41, 2.68], [4.43, 3.44, 0.82], [9.93, 0.9, 3.02], [10.08, 5.99, 6.24], [3.58, 5.99, 0.9], [3.78, 7.23, 6.84], [6.42, 2.99, 10.25], [10.03, 9.89, 9.05], [1.75, 2.62, 7.6], [10.4, 10.42, 0.68], [9.77, 3.24, 1.45], [5.29, 8.59, 3.17], [3.48, 7.1, 4.08], [8.44, 7.8, 7.67], [4.56, 9.83, 6.78], [10.83, 1.5, 7.7], [3.75, 3.32, 5.22], [2.15, 8.26, 0.57], [7.44, 9.62, 0.18], [6.38, 7.77, 5.81], [1.74, 5.42, 6.6], [4.24, 1.72, 9.06], [8.29, 2.29, 8.4], [2.01, 4.5, 9.71], [5.13, 8.5, 0.56], [1.84, 2.7, 2.08], [8.3, 4.51, 3.61], [0.75, 7.75, 5.21], [8.95, 11.06, 6.75], [6.16, 8.5, 9.15], [10.22, 1.47, 10.33], [7.52, 4.69, 6.44], [5.43, 5.35, 4.56], [9.5, 9.33, 4.85], [6.77, 5.02, 1.19], [10.52, 7.24, 10.97], [0.84, 5.22, 0.66], [10.89, 3.6, 4.71], [1.44, 0.33, 9.15], [7.13, 1.88, 2.0], [1.93, 11.07, 0.49], [8.45, 1.99, 5.0], [4.32, 4.57, 7.31], [10.65, 6.45, 3.26], [3.0, 0.95, 6.21], [0.64, 0.22, 5.15], [4.55, 1.24, 3.44]]}}, "density": {"method": "The volume that VASP's r²SCAN+rVV10 gave after the learned potential's quench.", "known_error": "It was 4% from the measured density (root mean square) in 45 oxide glasses and dense films.", "g_per_cm3": 8.22}, "thermal_conductivity": {"method": "Calculated by the harmonic theory of Allen and Feldman, in r²SCAN+rVV10 without spin, by our plane-wave PAW DFT code. That relaxed the cell's atoms again at its volume, to 0.003 eV/Å, and found its force constants by perturbation theory, at 500 eV and Γ. They were interpolated to 4×4×4 wavevectors, with the long-ranged forces of the Born charges. A mode's diffusivity sums its couplings to the others by the heat flux, and we gave that sum's delta function a Gaussian's standard deviation of 0.92 meV, which is four spacings of the lower half of the modes. The modes have Bose–Einstein statistics, and the structure is frozen at every temperature. Anharmonicity, the long free paths of sound waves, any electrons' heat and a film's interfaces are left out.", "known_error": "It usually reads low, and it failed its check on films. For about 55 bulk oxide glasses at room temperature, it gave a median 0.8 of the measured value, and 0.65 to 1.1 for eight in ten. About a quarter of those were measured as diffusivities, which we multiplied by our own heat capacities. For 19 oxide and nitride films the median was 0.8 too, but that range was 0.5 to 1.6, and it predicted the changes between one laboratory's films no better than assuming none. In–Zn and In–Ga–Zn oxides read 0.45 to 0.75, and no oxide of Hf or Zr could be checked. Other temperatures are nearly unchecked, and the cold values can be much lower still, as Si₃N₄'s was at 100 K.", "at_300_k_w_per_m_k": 0.797, "along_x_y_and_z_at_300_k_w_per_m_k": [0.823, 0.761, 0.807], "by_temperature_w_per_m_k": {"100 K": 0.433, "150 K": 0.576, "200 K": 0.678, "250 K": 0.749, "300 K": 0.797, "400 K": 0.856, "500 K": 0.887, "600 K": 0.906}}, "dielectric_response": {"method": "Perturbation theory in r²SCAN+rVV10 by our DFT code, on a shifted 2×2×2 mesh, with the ions' part from the harmonic modes at Γ. One soft mode can dominate that part in a cell.", "known_error": "These weren't themselves checked against measurements. In 356 oxide cells both constants were a median 2% above those of a method in VASP, whose static constant erred by about 25% against measured oxides. That one was 1.6 to 1.8 times too high for five of nine films with much La or Zr, and only 0.4 to 0.6 of the four highest measured constants, those of Nb₂O₅, SrTa₂O₆, LaLuO₃ and a bismuth borate.", "electronic_dielectric_constant": 5.11, "static_dielectric_constant": 24.7, "mean_born_charges_e": {"Hf": 4.67, "La": 4.22, "N": -3.25, "O": -2.68}}, "run_times": ["r²SCAN+rVV10 relaxation, perturbation theory with a field and Allen–Feldman sums in our DFT code (101 atoms): 882 s on 16 vCPUs (AMD EPYC)."]}